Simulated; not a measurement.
{"property": "how strain changes a hop's barrier", "host": "fcc Ag", "formula": "Ag", "defect": "Ni on a site of Ag paired with a vacancy of Ag", "symbol": "Ni_Ag–v_Ag", "method": "Plane-wave PAW DFT, in a supercell of 108 sites with 4×4×4 k-points, Methfessel–Paxton smearing of 0.2 eV and the defect's own symmetry, at 0 K and without vibrations, dispersion or spin–orbit coupling. The starts are the lowest form and the highest saddle of the lowest path for long-range travel that a search with elastic bands had found in r²SCAN, without strain and with an older build. That path keeps the vacancy within 4.2 Å of the guest. PBEsol relaxed the atoms to 0.005 eV/Å without strain, and to 0.01 at each strain of the series. The saddle, to twice those forces, came from a minimum-mode search on 2×2×2 k-points that tested its curvature and order once but not its ends, and was mostly followed by relaxations across that mode and our own Newton steps along it. r²SCAN and RPBE each moved the atoms again, without strain. Each method has its own lattice and elastic constants, and its cutoff's middle is 390 eV in PBEsol, 570 eV in r²SCAN and 390 eV in RPBE. Each relaxed cell was searched for lower electronic states of that symmetry. A strained one starts from the unstrained structure and magnetic order, so another form may come lower under strain. Dipoles come from the stress less the perfect supercell's, averaged over the defect's own symmetry.", "known_error": "This kind missed its check against measurements. The main methods missed five measured migration volumes, all small and four of them in metals, by 93% of their mean size on average, and one in its sign. PBEsol came within 15% on average of ten activation volumes of diffusion in Cu, Ag, Au and Al, but those are mostly the vacancy's formation. Five interstitials' anisotropies at rest in bcc metals came within 4% on average, though four were measured only as one range. No compound or saddle's anisotropy was checked. The k-mesh suits the barrier and the migration volume, in which its error mostly cancels, but is coarse for each state's own relaxation volume and dipole. ", "definitions": "Strain and stress are positive in tension. The conventional cell's a lies along x and its b in the plane of x and y, and tensors are listed as xx, yy, zz, yz, xz and xy. The elastic dipole is minus the formation energy's slope in the strain, with the atoms' chemical potentials fixed. The relaxation volume is that energy's slope in the pressure, where 1 Å³ is 6.24 meV/GPa. It's the crystal's change of volume at a fixed number of sites. An atom's listed neighbours are only its nearest, and may leave out bonds that are over about a tenth longer. So these volumes and the series leave out the new site that a vacancy's atom may take elsewhere, which its formation volume and enthalpy would include. The barrier is the saddle's energy over the lowest form's, which needn't lie beside it, and leaves out the defect's formation. The migration dipole is the saddle's less the mean over the lowest form's orientations, and a positive migration volume means that pressure raises the barrier. Under biaxial strain the crystal is a film on the named plane with a free face, and under uniaxial stress a bar along the named direction with free sides, both by linear elasticity. Slopes are for the printed orientation under each equivalent plane or direction. The series takes at each sign the one that lowers the energy most, as if the defect could turn, and does so for the form and the saddle separately, so it gives the easiest copy of this hop, which needn't be enough for long-range travel. The barrier's slopes hold only while a strain splits the lowest form's orientations by less than kT.", "notes": ["In this host even 6×6×6 k-points leave a solute's relaxation volume somewhat uncertain. ", "Another saddle on the path lay within 0.15 eV of this one, and could become the highest under strain.", "Another form lay within 0.15 eV of the lowest, and could fall below it under strain."], "host_crystal": {"space_group": "Fm-3m", "a_b_c_Å": {"PBEsol": [4.054, 4.054, 4.054], "r²SCAN": [4.105, 4.105, 4.105], "RPBE": [4.211, 4.211, 4.211]}, "volume_per_atom_Å3": {"PBEsol": 16.65, "r²SCAN": 17.29, "RPBE": 18.67}, "bulk_modulus_GPa": {"PBEsol": 119, "r²SCAN": 103, "RPBE": 74}, "elastic_constants_in_PBEsol_GPa": {"C11": 144, "C12": 106, "C44": 53}}, "lowest_form": {"structure_in_PBEsol": {"point_group_within_0.04_Å": "4mm", "in_words": "One Ni has 12 Ag at 2.80 to 2.82 Å, and lies on a site of Ag, which in the perfect crystal has 12 neighbours at a mean 2.87 Å. A site of Ag, which in the perfect crystal has 12 neighbours at a mean 2.87 Å, is empty, with 12 Ag at 2.81 to 2.83 Å from its middle.", "nearest_atoms_Å": ["Ni 2.02 0.00 0.00", "Ag 0.02 1.96 0.00", "Ag 0.02 0.00 1.96", "Ag 2.03 1.98 1.98", "Ag 0.02 -1.96 0.00", "Ag 2.03 -1.98 1.98", "Ag 0.02 0.00 -1.96", "Ag 2.03 1.98 -1.98", "Ag 2.03 -1.98 -1.98", "Ag -2.00 1.99 1.99", "Ag -2.00 -1.99 1.99", "Ag -2.00 1.99 -1.99", "Ag -2.00 -1.99 -1.99", "Ag -4.02 2.00 0.00", "Ag -4.02 0.00 2.00", "Ag 4.02 1.98 0.00", "Ag 4.02 0.00 1.98", "Ag -4.02 -2.00 0.00", "Ag -4.02 0.00 -2.00", "Ag 4.02 -1.98 0.00"]}, "Bader_charges_and_volumes_in_PBEsol": "Ni +0.08 e and 13.3 Å³", "elastic_dipole_eV": {"PBEsol": [-8.7, -8.6, -8.6, 0.0, 0.0, 0.0], "r²SCAN": [-8.3, -8.2, -8.2, 0.0, 0.0, 0.0], "RPBE": [-5.8, -5.8, -5.8, 0.0, 0.0, 0.0]}, "relaxation_volume_Å3": {"PBEsol": -11.6, "r²SCAN": -12.8, "RPBE": -12.6}}, "saddle": {"structure_in_PBEsol": {"point_group_within_0.04_Å": "mmm", "in_words": "One Ni lies between the sites, with 4 Ag at 2.54 Å. A site of Ag, which in the perfect crystal has 12 neighbours at a mean 2.87 Å, is empty, with 11 Ag at 2.70 to 2.92 Å from its middle. A second has the same distances.", "nearest_atoms_Å": ["Ni 0.00 0.00 0.00", "Ag -1.00 -1.00 2.11", "Ag 1.00 1.00 2.11", "Ag -1.00 -1.00 -2.11", "Ag 1.00 1.00 -2.11", "Ag -2.90 -0.92 0.00", "Ag 0.92 2.90 0.00", "Ag 2.90 0.92 0.00", "Ag -0.92 -2.90 0.00", "Ag -3.00 3.00 0.00", "Ag 3.00 -3.00 0.00", "Ag -3.00 1.01 2.02", "Ag -1.01 3.00 2.02", "Ag 3.00 -1.01 2.02", "Ag 1.01 -3.00 2.02", "Ag -3.00 1.01 -2.02", "Ag -1.01 3.00 -2.02", "Ag 3.00 -1.01 -2.02", "Ag 1.01 -3.00 -2.02"]}, "change_in_the_cell's_moment_μB": {"PBEsol": 0.0, "r²SCAN": 1.0, "RPBE": 0.0}, "guest's_moment_μB": {"PBEsol": 0.0, "r²SCAN": 1.1, "RPBE": 0.0}, "Bader_charges_and_volumes_in_PBEsol": "Ni +0.11 e and 16.2 Å³", "elastic_dipole_eV": {"PBEsol": [-8.0, -8.0, -2.8, 0.0, 0.0, -0.9], "r²SCAN": [-6.3, -6.3, -2.0, 0.0, 0.0, -0.6], "RPBE": [-5.3, -5.3, -1.0, 0.0, 0.0, -0.6]}, "relaxation_volume_Å3": {"PBEsol": -8.4, "r²SCAN": -7.5, "RPBE": -8.4}}, "hop": {"largest_moves_between_its_ends": "Ni by (-2.2, 2.2, 0.0) Å", "barrier_eV": {"PBEsol": 1.02, "r²SCAN": 0.81, "RPBE": 0.83}, "migration_dipole_eV": {"PBEsol": [0.7, 0.7, 5.8, 0.0, 0.0, -0.9], "r²SCAN": [2.0, 2.0, 6.3, 0.0, 0.0, -0.6], "RPBE": [0.5, 0.5, 4.7, 0.0, 0.0, -0.6]}, "migration_volume_Å3": {"PBEsol": 3.2, "r²SCAN": 5.3, "RPBE": 4.2}, "slopes_of_the_barrier": {"meV_per_%_of_biaxial_strain": {"(1 1 1), (1 1 -1)": {"PBEsol": -38, "r²SCAN": -45, "RPBE": -29}, "(1 -1 -1), (1 -1 1)": {"PBEsol": -15, "r²SCAN": -30, "RPBE": -15}}, "meV_per_%_of_strain_under_uniaxial_stress": {"[1 0 0], [0 1 0]": {"PBEsol": 21, "r²SCAN": 16, "RPBE": 17}, "[0 0 1]": {"PBEsol": -53, "r²SCAN": -46, "RPBE": -43}}}, "classical_rates_with_an_assumed_prefactor_of_1e13_per_s": {"at_400_°C": {"log10_of_hops_per_s": {"PBEsol": 5.4, "r²SCAN": 7.0, "RPBE": 6.8}, "factor_at_1_GPa_of_pressure": {"PBEsol": 0.71, "r²SCAN": 0.57, "RPBE": 0.64}, "range_of_the_methods_in_decades": 1.6}}}, "agreement_of_the_methods": "Each of the defect's volumes and slopes has 3 methods. Of the 7 that aren't close to zero, they agree on every sign, and their range is a median 25% of the largest size.", "series_in_PBEsol": {"hydrostatic_pressure": {"volume_change_%": [-1.5, 0.0, 1.5], "pressure_GPa": [1.87, 0.0, -1.7], "lowest_form": {"mean_distance_from_Ni_to_its_12_nearest_Ag_Å": [2.793, 2.807, 2.82], "mean_distance_from_an_empty_site_of_Ag_to_its_neighbours_Å": [2.809, 2.825, 2.841]}, "saddle": {"mean_distance_from_Ni_to_its_4_nearest_Ag_Å": [2.531, 2.544, 2.556], "mean_distance_from_an_empty_site_of_Ag_to_its_neighbours_less_any_that_has_left_its_site_Å": [2.822, 2.837, 2.852]}, "barrier_eV": [1.057, 1.02, 0.985]}, "biaxial_strain_on_(1 1 1)_unless_another_is_named": {"strain_%": [-2.0, -1.0, 0.0, 1.0, 2.0], "stress_GPa": [-4.72, -2.18, 0.0, 1.84, 3.35], "volume_change_per_unit_strain": 1.12, "lowest_form": {"mean_distance_from_Ni_to_its_12_nearest_Ag_Å": [2.787, 2.797, 2.807, 2.816, 2.826], "mean_distance_from_an_empty_site_of_Ag_to_its_neighbours_Å": [2.798, 2.811, 2.825, 2.838, 2.852]}, "saddle": {"plane": ["(1 -1 -1)", "(1 -1 -1)", null, "(1 1 1)", "(1 1 1)"], "mean_distance_from_Ni_to_its_4_nearest_Ag_Å": [2.524, 2.533, 2.544, 2.552, 2.56], "mean_distance_from_an_empty_site_of_Ag_to_its_neighbours_less_any_that_has_left_its_site_Å": [2.812, 2.825, 2.837, 2.848, 2.859]}, "barrier_eV": [1.038, 1.032, 1.02, 0.983, 0.948]}, "uniaxial_stress_along_[1 0 0]_unless_another_is_named": {"strain_%": [-1.0, 0.0, 1.0], "stress_GPa": [-0.51, 0.0, 0.56], "volume_change_per_unit_strain": 0.15, "lowest_form": {"direction": ["[1 0 0]", null, "[0 1 0]"], "mean_distance_from_Ni_to_its_12_nearest_Ag_Å": [2.805, 2.807, 2.808], "mean_distance_from_an_empty_site_of_Ag_to_its_neighbours_Å": [2.823, 2.825, 2.826]}, "saddle": {"direction": ["[1 0 0]", null, "[0 0 1]"], "mean_distance_from_Ni_to_its_4_nearest_Ag_Å": [2.547, 2.544, 2.554], "mean_distance_from_an_empty_site_of_Ag_to_its_neighbours_less_any_that_has_left_its_site_Å": [2.835, 2.837, 2.838]}, "barrier_eV": [0.999, 1.02, 0.969]}}, "run_times": ["PBEsol relaxation and search for lower states of the perfect supercell, in the DFT code (108 atoms): 141 s on 16 vCPUs (AMD EPYC).", "PBEsol relaxation and search for lower states, in the DFT code (107 atoms): 2,118 s on 16 vCPUs (Intel Xeon).", "PBEsol relaxations and searches for lower states under strain of the perfect supercell, in the DFT code, 6 runs (108 atoms): 252 to 901 s each on 16 vCPUs (AMD EPYC).", "PBEsol relaxations and searches for lower states under strain, in the DFT code, 2 runs (107 atoms): 1,479 to 1,640 s each on 16 vCPUs (Intel Xeon).", "PBEsol relaxations and searches for lower states under strain, in the DFT code, in which at least one calculation stopped for want of memory (107 atoms): 330 s on 16 vCPUs (AMD EPYC).", "PBEsol relaxations and searches for lower states under strain, in the DFT code (107 atoms): 6,207 s on 32 vCPUs (Intel Xeon).", "PBEsol saddle search, in the DFT code (107 atoms): 1,174 s on 16 vCPUs (Intel Xeon 6975P-C).", "PBEsol saddle search and search for lower states, in the DFT code (107 atoms): 689 s on 16 vCPUs (Intel Xeon).", "PBEsol saddle searches and searches for lower states under strain, in the DFT code, 3 runs (107 atoms): 2,070 to 2,364 s each on 16 vCPUs (AMD EPYC, Intel Xeon).", "r²SCAN relaxation and search for lower states of the perfect supercell, in the DFT code (108 atoms): 361 s on 16 vCPUs (Intel Xeon).", "r²SCAN relaxation and search for lower states, in the DFT code (107 atoms): 872 s on 16 vCPUs (AMD EPYC).", "r²SCAN saddle search and search for lower states, in the DFT code (107 atoms): 8,656 s on 16 vCPUs (Intel Xeon).", "RPBE relaxation and search for lower states of the perfect supercell, in the DFT code (108 atoms): 69 s on 16 vCPUs (AMD EPYC).", "RPBE relaxation and search for lower states, in the DFT code (107 atoms): 538 s on 16 vCPUs (AMD EPYC).", "RPBE saddle search and search for lower states, in the DFT code (107 atoms): 632 s on 16 vCPUs (AMD EPYC)."]}